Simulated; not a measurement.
{"formula": "Rb3NaCd2F9", "space_group": "P-3m1", "property": "plasma frequency and Fermi velocity", "method": {"name": "r²SCAN", "program": "The DFT code and BoltzTraP2 26.3.1", "known_error": "In our tests on 28 metals, its plasma frequencies missed the measured ones by 13% in the median and were mostly too high, most of all in the magnets Fe and FeSn, at 1.7 and 2.6 times the measured."}, "notes": ["BoltzTraP2 interpolated the bands from 231 irreducible k-points. The sums over the Fermi surface are at 300 K, without spin–orbit coupling. The plasma frequency is Drude's, unscreened. All electrons are taken to have one mean free path λ, which isn't calculated. Correlations that make electrons heavier are left out.", "These are the figures of the magnetic order that is given, and can change much with that order.", "The remaining notes are on the crystal's structure and ground state.", "Without a U, r²SCAN can turn an insulating oxide or halide with moments into a metal.", "r²SCAN can give a metal moments that are too large, or that the real one lacks, and can choose the wrong order."], "caution": "The crystal's structure or ground state is in some doubt; see the notes after the results.", "values": {"plasma_frequency_eV": 0.78, "rms_fermi_velocity_1e5_m_per_s": 1.43, "resistivity_times_mean_free_path_1e-16_ohm_m2": 123, "lowest_plasma_frequency_eV": 0.46, "highest_plasma_frequency_eV": 0.89, "resistivity_times_mean_free_path_along_best_axis_1e-16_ohm_m2": 95.4, "resistivity_times_mean_free_path_along_worst_axis_1e-16_ohm_m2": 294, "spin_polarisation_of_current_percent": -100}, "structure": {"cell": {"a": 6.16, "c": 7.585}, "sites": [["Rb", "1a", 0, 0, 0], ["Rb", "2d", "1/3", "2/3", 0.3494], ["Na", "1b", 0, 0, 0.5], ["Cd", "2d", "1/3", "2/3", 0.8325], ["F", "3e", 0.5, 0, 0], ["F", "6i", 0.1682, 0.8318, 0.6745]], "relaxed_in": "r²SCAN", "starting_structure": "a calculated one from the Alexandria database"}, "ground_state": {"method": "r²SCAN", "program": "dft", "energy_above_hull_meV_per_atom": 0, "magnetic_order": "ferromagnetic", "kind_of_order_is_decided_in_this_method": false}, "notes_on_the_results": {"notes": ["The plasma frequency is 0.89 eV in the ab plane and 0.46 along c, with a root mean square of 0.78.", "The resistivity times λ is 95.4 × 10⁻¹⁶ Ω m² in the ab plane and 294 along c, with a harmonic mean of 123.", "The mean plasma frequency is 0.00 eV for the majority spin and 0.78 eV for the minority spin, which add in squares. In these sums the two spins have 0.00 and 0.19 states per eV and atom. With one relaxation time, the current's spin polarisation is 100%, in favour of the minority spin.", "The remaining notes are on the crystal's structure and ground state.", "The magnetic order is undecided, since a rougher run with opposed spins, which are slight within the atomic spheres, ended near or below parallel spins and wasn't followed up.", "The ground state's Fermi level lies about 0.2 eV below a gap of about 5.1 eV, with 1 hole between them for every 15 atoms."]}, "run_times": {"this_property": ["r²SCAN single point with band energies, 5 runs (15 atoms, 448 k-points, spin-polarised): from 31 s (bands at 101 k-points) to 3.2 min (bands at 320 k-points) on 16 vCPUs (Intel Xeon), summing to 6.8 min.", "BoltzTraP2, band interpolation and Boltzmann transport, 3 runs (15 atoms, 6 bands): from 3 s (101 irreducible k-points) to 4 s (231 irreducible k-points) on 4 vCPUs (AMD EPYC), summing to 11 s.", "Together these used 1.8 vCPU-hours."]}}